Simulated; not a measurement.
{"formula": "SmRhGe", "space_group": "Pnma", "property": "plasma frequency and Fermi velocity", "method": {"name": "r²SCAN", "program": "Our DFT code and BoltzTraP2 26.3.1", "known_error": "In our tests on 28 metals, its plasma frequencies missed the measured ones by 13% in the median and were mostly too high, most of all in the magnets Fe and FeSn, at 1.7 and 2.6 times the measured."}, "notes": ["BoltzTraP2 interpolated the bands from 1001 irreducible k-points. The sums over the Fermi surface are at 300 K, without spin–orbit coupling. The plasma frequency is Drude's, unscreened. All electrons are taken to have one mean free path λ, which isn't calculated. Correlations that make electrons heavier are left out.", "The remaining notes are on the crystal's structure and ground state.", "Sm is calculated as trivalent, with its 4f electrons held in the core, so their moment and levels are left out. Its PAW file is pslibrary's, regenerated with an added f projector that was set by agreement with VASP."], "structure": {"cell": {"a": 7.098, "b": 4.382, "c": 7.491}, "sites": [["Sm", "4c", 0.0058, 0.25, 0.1929], ["Rh", "4c", 0.3472, 0.25, 0.9293], ["Ge", "4c", 0.2041, 0.25, 0.6023]], "relaxed_in": "r²SCAN", "starting_structure": "a calculated one from the Materials Project"}, "values": {"plasma_frequency_eV": 2.99, "rms_fermi_velocity_1e5_m_per_s": 3.68, "resistivity_times_mean_free_path_1e-16_ohm_m2": 21.1, "lowest_plasma_frequency_eV": 2.7, "highest_plasma_frequency_eV": 3.38, "resistivity_times_mean_free_path_along_best_axis_1e-16_ohm_m2": 15.9, "resistivity_times_mean_free_path_along_worst_axis_1e-16_ohm_m2": 25.5}, "ground_state": {"method": "r²SCAN", "program": "our DFT code", "energy_above_hull_meV_per_atom": 0, "magnetic_order_without_4f_moments": "none"}, "notes_on_the_results": {"notes": ["The plasma frequency is 3.38 eV along b, 2.85 along c and 2.70 along a, with a root mean square of 2.99. On their own k-mesh, these sums have 0.49 states per eV and atom at the Fermi level.", "The resistivity times λ is 15.9 × 10⁻¹⁶ Ω m² along b, 24.8 along a and 25.5 along c, with a harmonic mean of 21.1."]}, "run_times": {"this_property": ["Our DFT code, r²SCAN single point with band energies, 7 runs (12 atoms, 192 k-points): from 13 s (bands at 69 k-points) to 39 s (bands at 1,001 k-points) on 16 vCPUs (AMD EPYC), summing to 2.5 min.", "BoltzTraP2, band interpolation and Boltzmann transport, 4 runs (12 atoms, 8 bands): from 3 s (69 irreducible k-points) to 6 s (1,001 irreducible k-points) on 4 vCPUs (AMD EPYC), summing to 16 s.", "Together these used 42 vCPU-minutes."]}}